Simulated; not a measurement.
{"formula": "NaCa2Al4(CO3)4(OH)8Cl", "space_group": "P4/nmm", "property": "refractive index and optical absorption", "method": {"name": "r²SCAN+rVV10 by independent particles, moved to HSE06's gap, without excitons, local fields, phonons or spin–orbit coupling", "program": "dft", "known_error": "In our tests on 54 crystals with direct gaps over 1.2 eV, it missed the refractive index measured below the gap by 3% on average, while Abbe numbers were about a quarter too high, and absorption near the edge was often only half the measured."}, "notes": ["The onsets share the error of HSE06's gap. In our tests on 19 crystals other than halides to which it gave over 6 eV, HSE06 missed the measured gap, mostly an edge of absorption, by 0.65 eV on average, and was usually too narrow.", "The remaining notes are on the crystal's structure and ground state.", "The gap in r²SCAN+rVV10 is typically 20 to 30% too narrow, by our tests."], "values": {"refractive_index_at_long_wavelengths": 1.58, "electronic_permittivity": 2.51, "refractive_index_at_589_nm": 1.6, "refractive_index_at_589_nm_by_polarisation": {"across c": 1.58, "along c": 1.62}, "birefringence_at_long_wavelengths": 0.036, "birefringence_at_589_nm": 0.037, "abbe_number": 71, "onset_of_direct_absorption_at_1_per_μm_eV": 7.43, "onset_above_band_gap_eV": 0.21, "onset_of_direct_absorption_at_10_per_μm_eV": 8.16, "direct_absorption_at_589_nm_per_μm": 0, "efficiency_of_an_ideal_solar_cell_0.5_μm_thick_by_direct_absorption_percent": 0.0}, "measured": ["Measured: refractive index 1.599 (tunisite, at 589 nm, along c).", "Measured: refractive index 1.573 (tunisite, at 589 nm, in the basal plane)."], "structure": {"origin_choice": 2, "cell": {"a": 11.172, "c": 6.493}, "sites": [["Na", "2c", 0.25, 0.25, 0.0753], ["Ca", "4d", 0, 0, 0], ["Al", "8h", 0.0952, 0.9048, 0.5], ["H", "8i", 0.25, 0.5564, 0.2619], ["H", "8j", 0.121, 0.121, 0.4171], ["C", "8i", 0.25, 0.5115, 0.8449], ["O", "8i", 0.25, 0.0371, 0.0221], ["O", "8i", 0.25, 0.5937, 0.397], ["O", "8j", 0.0607, 0.0607, 0.3877], ["O", "16k", 0.0367, 0.6497, 0.2411], ["Cl", "2c", 0.25, 0.25, 0.5286]], "relaxed_in": "r²SCAN+rVV10", "starting_structure": "a measured one from the Crystallography Open Database"}, "ground_state": {"method": "r²SCAN+rVV10", "program": "dft", "energy_above_hull_meV_per_atom": 0, "magnetic_order": "none"}, "notes_on_the_results": {"notes": ["Every transition is moved up by 1.36 eV, which makes the least direct gap 7.25 eV, as in HSE06. The band gap in HSE06 is 7.22 eV, and without phonons nothing is absorbed between the two.", "The transition across r²SCAN+rVV10's least direct gap, at Γ, is forbidden or nearly so: its Kane energy 2|p|²/m is under 0.01 eV. The first transition at that point whose mean Kane energy is 1 eV or more lies 0.10 eV higher.", "Some polarisation reaches 1 per μm at 7.38 eV, and at 7.73 eV all of them do, a spread of 0.35 eV. By axis, it is first reached at 7.38 eV across c and 7.73 eV along c.", "Up to 14 eV, the mean ε₂, smoothed by 0.1 eV, has peaks of 3.6 at 9.3 eV and 2.4 at 12.1 eV."]}, "run_times": {"this_property": ["HSE06 single point with band energies (80 atoms, 8 k-points, bands at 2 k-points): 39 s on 32 vCPUs (AMD EPYC).", "r²SCAN+rVV10 single point with independent-particle optics (80 atoms, 24 k-points, 12-point k-mesh for the optics, 419 bands, k·p interpolation between the k-points): 82 s on 16 vCPUs (AMD EPYC).", "r²SCAN+rVV10 single point with independent-particle optics (80 atoms, 24 k-points, 1 k-point for the optics, 160 empty bands): 45 s on 16 vCPUs (AMD EPYC).", "Together these used 55 vCPU-minutes."]}}